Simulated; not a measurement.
{"formula": "Cs2Al2GeSi", "space_group": "P4mm", "property": "Bader charges", "method": {"name": "r²SCAN, with Bader's analysis of the density", "program": "our DFT code", "known_error": "In our tests on over 100 crystals, our DFT code's and VASP's mean charges of an element differed by 0.01 e in the median, and by about 0.3 e at most, in perchlorates, where our DFT code's match a calculation with all the electrons."}, "notes": ["A Bader charge is not an oxidation state: in a salt it's usually smaller, and in an alloy it also counts how the atoms share the space.", "Our own script averages the atoms' charges, and gives any maximum of the density on a bond between two like atoms of a non-metal or metalloid to those atoms.", "Electrons between the atoms, as in an electride, count as an atom's unless the density has a maximum there."], "values": {"mean_charges_e": {"Cs": 0.65, "Al": 1.59, "Ge": -2.17, "Si": -2.31}, "mean_basin_volumes_Å3": {"Cs": 39.1, "Al": 10.4, "Ge": 38.7, "Si": 39.2}}, "structure": {"cell": {"a": 4.336, "c": 9.414}, "sites": [["Cs", "1a", 0, 0, 0], ["Cs", "1b", 0.5, 0.5, 0.3113], ["Al", "2c", 0.5, 0, 0.6572], ["Ge", "1a", 0, 0, 0.4986], ["Si", "1b", 0.5, 0.5, 0.8092]], "relaxed_in": "r²SCAN", "starting_structure": "a calculated one from the Open Quantum Materials Database"}, "ground_state": {"method": "r²SCAN", "program": "our DFT code", "energy_above_hull_meV_per_atom": 0, "magnetic_order": "none"}, "run_times": {"this_property": ["Our DFT code, r²SCAN single point with Bader charges (6 atoms, 486 k-points): 8 s on 4 vCPUs (AMD EPYC)."]}}